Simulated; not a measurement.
{"formula": "Y4AuInO", "space_group": "Cmcm", "property": "plasma frequency and Fermi velocity", "method": {"name": "r²SCAN", "program": "The DFT code and BoltzTraP2 26.3.1", "known_error": "In our tests on 28 metals, its plasma frequencies missed the measured ones by 13% in the median and were mostly too high, most of all in the magnets Fe and FeSn, at 1.7 and 2.6 times the measured."}, "notes": ["BoltzTraP2 interpolated the bands from 14820 irreducible k-points. The sums over the Fermi surface are at 300 K, without spin–orbit coupling. The plasma frequency is Drude's, unscreened. All electrons are taken to have one mean free path λ, which isn't calculated. Correlations that make electrons heavier are left out."], "caution": "Some of these results are doubtful; see the notes after them.", "values": {"plasma_frequency_eV": 1.27, "rms_fermi_velocity_1e5_m_per_s": 2.36, "resistivity_times_mean_free_path_1e-16_ohm_m2": 81.6, "lowest_plasma_frequency_eV": 1.05, "highest_plasma_frequency_eV": 1.4, "resistivity_times_mean_free_path_along_best_axis_1e-16_ohm_m2": 71.5, "resistivity_times_mean_free_path_along_worst_axis_1e-16_ohm_m2": 113}, "structure": {"cell": {"a": 6.633, "b": 15.203, "c": 6.645}, "sites": [["Y", "4c", 0, 0.0621, 0.25], ["Y", "4c", 0, 0.4179, 0.25], ["Y", "8d", 0.25, 0.25, 0], ["Au", "4c", 0, 0.8774, 0.25], ["In", "4c", 0, 0.6159, 0.25], ["O", "4c", 0, 0.2579, 0.25]], "relaxed_in": "r²SCAN", "starting_structure": "a calculated one from the Alexandria database"}, "ground_state": {"method": "r²SCAN", "program": "dft", "energy_above_hull_meV_per_atom": 83, "magnetic_order": "none"}, "notes_on_the_results": {"notes": ["The plasma frequency is 1.40 eV along a, 1.34 along c and 1.05 along b, with a root mean square of 1.27. On their own k-mesh, these sums have 0.27 states per eV and atom at the Fermi level.", "The resistivity times λ is 71.5 × 10⁻¹⁶ Ω m² along a, 71.8 along c and 113 along b, with a harmonic mean of 81.6.", "In this method it has few carriers, whose number rests on a slight overlap of the bands, so these figures are only rough."]}, "run_times": {"this_property": ["r²SCAN single point with band energies, 23 runs (14 atoms, 144 k-points): from 12 s (bands at 50 k-points) to 2.3 min (bands at 1,853 k-points) on 16 vCPUs (AMD EPYC), summing to 21 min.", "BoltzTraP2, band interpolation and Boltzmann transport, 5 runs (14 atoms, 6 bands): from 2 s (117 irreducible k-points) to 20 s (1,928 irreducible k-points) on 4 vCPUs (AMD EPYC), summing to 34 s.", "BoltzTraP2, band interpolation and Boltzmann transport, 2 runs (14 atoms, 6 bands): 88 s (5,382 irreducible k-points) and 15 min (14,820 irreducible k-points) on 32 vCPUs (Intel Xeon).", "Together these used 15 vCPU-hours."]}}